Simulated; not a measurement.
{"formula": "Bi4(P2Se6)3", "space_group": "P-1", "property": "point defect", "of": {"defect": "F on Se's site", "site": ["Se", "2i", 0.1725, 0.7771, 0.3009]}, "method": {"name": "r²SCAN+rVV10 supercell at one k-point, searched from several starting structures in PBEsol, corrected for its size, and set against HSE06's band edges", "program": "VASP 6.6.1, with our DFT code for the band edges and the permittivity, and pydefect 0.10.1 for the correction", "known_error": "Twenty donors' levels were 0.15 eV from measured ones on average, but the seven deeper than 0.1 eV were 0.4 off and the worst 1.4; formation energies were 0.5 eV off for Schottky and Frenkel pairs, nearly all in halides, and a like calculation of neutral oxygen vacancies was 0.8 eV off."}, "notes": ["Only the nearest neighbours are listed, so longer bonds may be left out.", "The remaining notes are on the crystal's structure and ground state.", "Without spin–orbit coupling, the gap in r²SCAN+rVV10 of a compound of Pb, Bi or Po can be far wider than the real one, as it is in PbTe and Bi₂Te₃.", "With spin–orbit coupling a gap in r²SCAN+rVV10 is usually too narrow, so it needn't be nearer the real one than the gap without."], "caution": "Some of these results are doubtful; see the notes after them.", "values": {"host_band_gap_eV": 2.04, "stable_charges": [1, -1], "further_charges_may_be_stable": true, "transition_levels": [{"charges": "+1/-1", "above_valence_band_eV": 1.42, "below_conduction_band_eV": 0.63}], "formation_energy_with_fermi_level_at_valence_band_top_eV": {"+1": -0.42, "-1": 2.41}, "formation_energy_with_fermi_level_in_mid_gap_eV": 0.6, "growth_for_these_energies": {"favours_the_defect": "most", "chemical_potentials_from_elements_at_0_K_eV": {"F": -3.39, "Se": -0.21}, "in_equilibrium_with": ["elemental P", "solid Bi₂Se₃ from the Materials Project", "solid PF₅ from the Materials Project"]}}, "structure": {"cell": {"a": 6.796, "b": 12.261, "c": 17.899, "alpha": 93.81, "beta": 90.43, "gamma": 91.58}, "sites": [["Bi", "2i", 0.0211, 0.1001, 0.1128], ["Bi", "2i", 0.0664, 0.4673, 0.8108], ["Bi", "2i", 0.4317, 0.9721, 0.3103], ["Bi", "2i", 0.4704, 0.6053, 0.6158], ["P", "2i", 0.0525, 0.1647, 0.7716], ["P", "2i", 0.0611, 0.4894, 0.4423], ["P", "2i", 0.0732, 0.8248, 0.113], ["P", "2i", 0.4278, 0.4131, 0.1512], ["P", "2i", 0.4308, 0.0792, 0.4872], ["P", "2i", 0.4523, 0.7468, 0.8197], ["Se", "2i", 0.1168, 0.9888, 0.7494], ["Se", "2i", 0.1203, 0.3179, 0.4193], ["Se", "2i", 0.1432, 0.6553, 0.0835], ["Se", "2i", 0.155, 0.3782, 0.0861], ["Se", "2i", 0.1593, 0.4362, 0.6271], ["Se", "2i", 0.1725, 0.7771, 0.3009], ["Se", "2i", 0.1651, 0.0294, 0.4216], ["Se", "2i", 0.1677, 0.1043, 0.9519], ["Se", "2i", 0.1986, 0.7008, 0.7463], ["Se", "2i", 0.3009, 0.1887, 0.244], ["Se", "2i", 0.3144, 0.2706, 0.779], ["Se", "2i", 0.3273, 0.9396, 0.114], ["Se", "2i", 0.3344, 0.5949, 0.446], ["Se", "2i", 0.3514, 0.8501, 0.5869], ["Se", "2i", 0.3552, 0.5102, 0.9203], ["Se", "2i", 0.3643, 0.1668, 0.5938], ["Se", "2i", 0.3753, 0.5095, 0.258], ["Se", "2i", 0.3886, 0.8322, 0.9267]], "relaxed_in": "r²SCAN+rVV10", "starting_structure": "a measured one from the Crystallography Open Database"}, "ground_state": {"method": "r²SCAN+rVV10", "program": "our DFT code", "energy_above_hull_meV_per_atom": 0, "magnetic_order": "none"}, "notes_on_the_results": {"notes": ["Charges from +1 to −1 were calculated, in a supercell of 112 atoms whose images lie 13.6 Å apart. There, at one mean-value k-point, away from Γ, VASP relaxed 13 defect structures with PBEsol, and then, with r²SCAN+rVV10, the best at each charge that the defect held. A relaxation stops, often at its first step in the second functional, once it is predicted to gain under 4 meV more in the first or 8 meV in the second, and that gain is counted. One that runs out of steps may have up to 50 meV left. The size correction (after Kumagai and Oba) uses a static permittivity of 22 to 40 by axis. Of three sites it is on the one that is lowest at a charge of +1, by 0.10 and 0.14 eV in PBEsol. Its other charges were started only there, and on another site its levels may differ. Of the 18 sites that Se has, only three were calculated.", "Aligned by the mean electrostatic potential, HSE06's valence-band top lies 0.26 eV below r²SCAN+rVV10's, and its conduction-band bottom 0.15 eV above r²SCAN+rVV10's, whose gap is 1.63 eV with the supercell's settings. These values leave out spin–orbit coupling, which narrows the ground state's gap by 0.39 eV. Unless it is said below, a deep level stays put while those edges move, so its depth changes by that edge's shift.", "The level (+1/−1) is where those two charges cross, but the charge 0 may be stable between them, since the search for a trapped electron found only one that has at most a quarter of its orbital on any one atom, and whose depth this method can't give. The charge of −1 may not be stable at all, since the state at a charge of 0 may lie lower.", "At a charge of +1, it has 1 P at 1.61 Å, where Se had 1 P at 2.16 Å, and lies 0.7 Å off the site. At a charge of −1, it has 1 Bi at 2.13 Å and 1 P at 2.44 Å, where Se had 1 P at 2.16 Å, and lies 1.3 Å off the site.", "These further numbers aren't settled. A state at a charge of 0 isn't counted, since a carrier might trap itself more deeply. If it is counted, then by r²SCAN+rVV10's own states, at +1, 0 and −1, (+1/0) lies 0.02 eV inside the conduction band. At a charge of 0 the search for a trapped electron found one that is bound by 0.14 eV, but only 19% of it lies on its leading atom. The distortion that traps the electron costs 0.63 eV, so that its light would peak at 1.28 eV.", "F₂ is taken as no richer than at 1000 K and 1 bar, and all else is at 0 K. With the Fermi level less than 0.42 eV above the valence-band top its energy is below zero, so it would form until it had pushed the Fermi level back.", "Another form of this crystal is 1 meV per atom lower, so this one may be unstable to a distortion that this supercell can't hold.", "The remaining notes are on the crystal's structure and ground state.", "The ground state's band edges weren't searched for again with spin–orbit coupling, so its gap with that may be too wide."]}, "run_times": {"this_property": ["Our DFT code, r²SCAN single point, 2 runs (56 atoms): 22 s (6 k-points) and 65 s (30 k-points) on 16 vCPUs (AMD EPYC).", "Our DFT code, r²SCAN single point with band energies, 4 runs (56 atoms): from 45 s (18 k-points, bands at 4 k-points) to 2.5 min (6 k-points, bands at 70 k-points) on 16 vCPUs (AMD EPYC), summing to 6.3 min.", "Our DFT code, HSE06 single point with band energies (56 atoms, 4 k-points, bands at 3 k-points): 31 min on 32 vCPUs (AMD EPYC).", "Our DFT code, r²SCAN DFPT Γ-point phonons, permittivity and Born charges with their ground state (56 atoms, 12 k-points, further k-points of its own for the field's response): 33 min on 16 vCPUs (AMD EPYC).", "pydefect, finite-size charge corrections, 20 runs: 2 to 7 s each on 4 vCPUs, summing to 55 s.", "Its runs, timed or not, include those on the perfect crystal, and any on an element, but not those behind its hull of competing phases."]}}